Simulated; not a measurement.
{"formula": "Rh4BiSb12", "space_group": "Im-3", "property": "plasma frequency and Fermi velocity", "method": {"name": "r²SCAN", "program": "The DFT code and BoltzTraP2 26.3.1", "known_error": "In our tests on 28 metals, its plasma frequencies missed the measured ones by 13% in the median and were mostly too high, most of all in the magnets Fe and FeSn, at 1.7 and 2.6 times the measured."}, "notes": ["BoltzTraP2 interpolated the bands from 213 irreducible k-points. The sums over the Fermi surface are at 300 K, without spin–orbit coupling. The plasma frequency is Drude's, unscreened. All electrons are taken to have one mean free path λ, which isn't calculated. Correlations that make electrons heavier are left out."], "values": {"plasma_frequency_eV": 3.14, "rms_fermi_velocity_1e5_m_per_s": 5.7, "resistivity_times_mean_free_path_1e-16_ohm_m2": 29.9}, "structure": {"cell": {"a": 9.379}, "sites": [["Rh", "8c", 0.25, 0.25, 0.25], ["Bi", "2a", 0, 0, 0], ["Sb", "24g", 0, 0.1535, 0.337]], "relaxed_in": "r²SCAN", "starting_structure": "a calculated one from the Alexandria database"}, "ground_state": {"method": "r²SCAN", "program": "dft", "energy_above_hull_meV_per_atom": 87, "magnetic_order": "none"}, "notes_on_the_results": {"notes": ["On their own k-mesh, these sums have 0.28 states per eV and atom at the Fermi level."]}, "run_times": {"this_property": ["r²SCAN single point with band energies, 7 runs (17 atoms, 5×5×5 k-mesh): from 5 s (bands at 18 k-points) to 51 s (bands at 320 k-points) on 16 vCPUs, summing to 2.8 min.", "BoltzTraP2, band interpolation and Boltzmann transport, 4 runs (17 atoms, 7 bands): from 5 s (18 irreducible k-points) to 5 s (213 irreducible k-points) on 4 vCPUs (AMD EPYC), summing to 20 s.", "Together these used 46 vCPU-minutes."]}}